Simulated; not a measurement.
{"formula": "CoNi3Pt", "space_group": "P2_1/m", "property": "magnetic ground state among collinear orders", "method": {"name": "r²SCAN", "program": "dft", "known_error": "On metals of V to Ni other than oxides and halides in our tests, it told rightly whether a magnet has a net moment or is an antiferromagnet in 82 of 96, made strong magnets' net moments 14% too large on average, and gave moments to 13 of 22 that have no magnetic order. Its competing phases and elements may have used any of our builds. Put on one zero, their energies agreed within 0.13 meV per atom in nine of ten, but about one magnetic run in fifty ended in another state."}, "notes": ["The moments are spins alone, and a site's is that within a sphere whose radius is about 0.4 of its atom's shortest bond.", "A label such as Ni1 counts that element's sites, in the structure's order.", "The values with spin–orbit coupling rest on a further run, with no atom moved and the spins started along c. All the others leave it out.", "Moments that are too large can reverse the polarisation's sign, as they do in iron.", "r²SCAN puts the magnetic metals Cr, Fe and Co too low in energy beside many of their compounds, so one that has been made can seem unstable, most of all where that element is among its competing phases.", "In our tests r²SCAN made most magnetic metals' net moments too large, a few by over half. A weak moment can be several times too large, and even a large one may not be real."], "caution": "Some of these results are doubtful; see the notes after them.", "structure": {"cell": {"a": 4.431, "b": 4.157, "c": 6.676, "beta": 107.97}, "sites": [["Co", "2e", 0.1644, 0.25, 0.0146], ["Ni", "2e", 0.3749, 0.25, 0.3995], ["Ni", "2e", 0.5598, 0.25, 0.8159], ["Ni", "2e", 0.7519, 0.25, 0.1943], ["Pt", "2e", 0.9629, 0.25, 0.6153]], "relaxed_in": "r²SCAN", "starting_structure": "a calculated one from the Alexandria database"}, "values": {"magnetic_order": "ferromagnetic", "kind_of_order_is_decided_in_this_method": true, "net_moment_μB_per_formula_unit": 4.69, "magnetisation_T": 0.93, "site_moments_μB": {"Co": 2.13, "Ni1": 0.83, "Ni2": 0.84, "Ni3": 0.83, "Pt": 0.4}, "spin_polarisation_at_fermi_level_percent": -76, "with_spin_orbit": {"sizes_of_spin_moments_μB": {"Co": 2.13, "Ni": 0.82, "Pt": 0.38}, "net_spin_moment_μB_per_formula_unit": 4.61}, "without_it_on_the_same_k_points": {"sizes_of_spin_moments_μB": {"Co": 2.13, "Ni": 0.83, "Pt": 0.39}, "net_spin_moment_μB_per_formula_unit": 4.65}, "list_of_orders": [{"order": "parallel spins", "energy_meV_per_magnetic_atom": 0}, {"order": "spins opposed in none of the Ni2–Ni3 pairs at 2.40 Å, none of the Co–Ni1 pairs at 2.44 Å, none of the Ni1–Ni3 pairs at 2.47 Å, none of the Ni2–Ni3 pairs at 2.49 Å, all of the Ni1–Ni1 pairs at 2.54 Å and all of the Ni1–Ni2 pairs at 2.64 Å", "energy_meV_per_magnetic_atom": 36}, {"order": "spins opposed in all of the Ni2–Ni3 pairs at 2.40 Å, none of the Co–Ni1 pairs at 2.44 Å, none of the Ni1–Ni3 pairs at 2.47 Å, none of the Ni2–Ni3 pairs at 2.49 Å, none of the Ni1–Ni1 pairs at 2.54 Å and none of the Ni1–Ni2 pairs at 2.64 Å (0.3 to 0.8 μB on Ni)", "energy_meV_per_magnetic_atom": 84}]}, "ground_state": {"method": "r²SCAN", "program": "dft", "energy_above_hull_meV_per_atom": 68}, "notes_on_the_results": {"notes": ["By their coarse meshes of k-points, the list's energies can be several meV off.", "The polarisation is averaged over about 0.1 eV, and is negative since it favours the minority spin.", "This is the lowest state found from 41 collinear starts. The list's distances and energies, per Co or Ni atom, are from rougher runs with fewer k-points, on the structure relaxed from parallel spins. With the two compared states relaxed and with the full k-points, the best other state lies 36 meV per Co or Ni atom higher. The list leaves out further states, from +84 up."]}}